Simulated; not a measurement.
{"formula": "TaV2W3", "space_group": "P4/mmm", "property": "plasma frequency and Fermi velocity", "method": {"name": "r²SCAN", "program": "The DFT code and BoltzTraP2 26.3.1", "known_error": "In our tests on 28 metals, its plasma frequencies missed the measured ones by 13% in the median and were mostly too high, most of all in the magnets Fe and FeSn, at 1.7 and 2.6 times the measured."}, "notes": ["BoltzTraP2 interpolated the bands from 528 irreducible k-points. The sums over the Fermi surface are at 300 K, without spin–orbit coupling. The plasma frequency is Drude's, unscreened. All electrons are taken to have one mean free path λ, which isn't calculated. Correlations that make electrons heavier are left out."], "structure": {"cell": {"a": 3.122, "c": 9.381}, "sites": [["Ta", "1a", 0, 0, 0], ["V", "2g", 0, 0, 0.3373], ["W", "1d", 0.5, 0.5, 0.5], ["W", "2h", 0.5, 0.5, 0.1783]], "relaxed_in": "r²SCAN", "starting_structure": "a calculated one from the Alexandria database"}, "values": {"plasma_frequency_eV": 6.9, "rms_fermi_velocity_1e5_m_per_s": 5.83, "resistivity_times_mean_free_path_1e-16_ohm_m2": 6.86, "lowest_plasma_frequency_eV": 5.93, "highest_plasma_frequency_eV": 7.34, "resistivity_times_mean_free_path_along_best_axis_1e-16_ohm_m2": 6.02, "resistivity_times_mean_free_path_along_worst_axis_1e-16_ohm_m2": 9.52}, "ground_state": {"method": "r²SCAN", "program": "dft", "energy_above_hull_meV_per_atom": 67, "magnetic_order": "none"}, "notes_on_the_results": {"notes": ["The plasma frequency is 7.34 eV in the ab plane and 5.93 along c, with a root mean square of 6.90. On their own k-mesh, these sums have 0.82 states per eV and atom at the Fermi level.", "The resistivity times λ is 6.02 × 10⁻¹⁶ Ω m² in the ab plane and 9.52 along c, with a harmonic mean of 6.86."]}, "run_times": {"this_property": ["r²SCAN single point with band energies, 4 runs (6 atoms, 486 k-points): from 10 s (bands at 90 k-points) to 22 s (bands at 320 k-points) on 4 vCPUs (AMD EPYC), summing to 65 s.", "r²SCAN single point with band energies (6 atoms, 486 k-points, bands at 528 k-points): 10 s on 16 vCPUs (AMD EPYC).", "BoltzTraP2, band interpolation and Boltzmann transport, 3 runs (6 atoms, 9 bands): from 15 s (90 irreducible k-points) to 22 s (528 irreducible k-points) on 4 vCPUs (Intel Xeon), summing to 57 s.", "Together these used 11 vCPU-minutes."]}}